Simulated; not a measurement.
{"formula": "FeRuIr", "space_group": "Imm2", "property": "electric field gradients and quadrupole couplings", "method": {"name": "r²SCAN", "program": "dft", "known_error": "These runs use the DFT code's usual PAW data, as the ground state did."}, "notes": ["The gradients are for atoms at rest. Vzz is the tensor's principal value of largest size. A coupling is the size of eQVzz/h, for the isotope's tabulated quadrupole moment Q (Stone, IAEA, INDC(NDS)-0833, 2021).", "Spin–orbit coupling is left out, which can move the gradients at and beside Ir. In our tests it moved some heavy elements' by next to nothing, and Bi's in Bi₂Se₃ by over half.", "The remaining notes are on the crystal's structure and ground state.", "r²SCAN puts the magnetic metals Cr, Fe and Co too low in energy beside many of their compounds, so one that has been made can seem unstable, most of all where that element is among its competing phases.", "r²SCAN can give a metal moments that are too large, or that the real one lacks, and can choose the wrong order."], "caution": "Some of these results are doubtful; see the notes after them.", "structure": {"cell": {"a": 2.706, "b": 3.684, "c": 7.999}, "sites": [["Fe", "2a", 0, 0, 0], ["Ru", "2a", 0, 0, 0.3371], ["Ir", "2a", 0, 0, 0.6652]], "relaxed_in": "r²SCAN", "starting_structure": "a calculated one from the Alexandria database"}, "values": {"sites": {"Fe": {"Vzz_1e21_V_per_m2": 1.91, "asymmetry": 0.6}, "Ru": {"Vzz_1e21_V_per_m2": -0.93, "asymmetry": 0.3, "isotope": "101Ru", "quadrupole_coupling_size_MHz": 10.3, "highest_NQR_line_MHz": 3.04}, "Ir": {"Vzz_1e21_V_per_m2": -4.52, "asymmetry": 0.69, "Vzz_axis": "towards a neighbouring Ir", "isotope": "191Ir", "quadrupole_coupling_size_MHz": 89.3, "highest_NQR_line_MHz": 48.1}}}, "ground_state": {"method": "r²SCAN", "program": "dft", "energy_above_hull_meV_per_atom": 142, "magnetic_order": "antiferromagnetic"}, "notes_on_the_results": {"notes": ["By Löwdin's projections in the DFT code, Ir's d orbitals hold 7.92 electrons, and dxy + dx²−y² − (dxz + dyz)/2 − dz² is +0.03, with z along the axis of Vzz. These counts move charge from anions to cations, so they compare only between sites with like neighbours, and to about 0.03 electron. A positive imbalance makes Vzz more positive, but uneven p orbitals, which aren't counted, often outweigh it.", "The gradient at Ir is less sure than the known error says.", "At Fe and Ru, a coarser mesh of k-points may change the gradient by up to a quarter, or by 0.04 × 10²¹ V/m² where it is small.", "The gradients are those of the magnetic state, whose order, uneven filling of the orbitals or slight distortion can give a site a gradient or an asymmetry that the structure's symmetry forbids. Where it makes a site's atoms differ, the largest is given. Vzz runs from −4.52 to −3.29 at Ir, from +1.79 to +1.91 at Fe and from −0.93 to −0.64 at Ru. An NQR line leaves out the hyperfine field of that order, which would split it.", "The remaining notes are on the crystal's structure and ground state.", "A non-collinear magnetic order, of which none was calculated, is likely to be lower.", "In its magnetic order, a distortion shifts atoms by up to 0.02 Å, which is averaged out in the structure that is given."]}, "run_times": {"this_property": ["r²SCAN single point with electric field gradients (12 atoms, 1,152 k-points, spin-polarised): 67 s on 16 vCPUs (AMD EPYC).", "r²SCAN single point with electric field gradients on a coarser k-mesh as a check (12 atoms, 600 k-points, spin-polarised): 3.0 min on 16 vCPUs (Intel Xeon).", "r²SCAN single point (12 atoms, 1,600 k-points, spin-polarised): 5.2 min on 16 vCPUs (AMD EPYC).", "Together these used 2.5 vCPU-hours."]}}